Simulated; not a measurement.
{"reaction": "MoOCl4 + SiH4 → Mo(O)HCl3 + SiH3Cl", "what": "Exchange of Cl in tetrachlorooxomolybdenum with SiH4, giving the hydride and SiH3–Cl, in the gas", "about": "Each species is calculated as one uncharged molecule in vacuum, in its lowest form found, whatever its form in a real solid, liquid or vapour. Molecules are chosen to fill series, and some have never been made.", "series": ["Exchange of X in Mo(O)X4 with SiH4, giving the hydride and SiH3–X, in the gas", "Exchange of Cl in MoOCl4 with a co-reactant, in the gas"], "method": {"program": "The DFT code, in Gaussian basis sets, with all electrons and scalar relativity (X2C).", "structures": "Shapes, conformers and spins were searched with the learned potential OrbMol-v2. The lowest few of each spin were then relaxed in PBE0-D3(BJ), which also gave the harmonic vibrations. That used x2c-TZVPPall on C and H, and the energies' basis on other atoms.", "energies": "Single points on those structures, each with a search for lower electronic states, in x2c-TZVPPall (quadruple zeta from K on) with added diffuse functions, and with no counterpoise correction. Open shells are unrestricted, and so is a singlet where that lowers it. Each species has the spin that is lowest in ωB97M-V, which is the main method. ωB97M(2) is a double hybrid.", "CCSD(T)": "On restricted Hartree–Fock orbitals, in x2c-TZVPPall, plus MP2's change on going to x2c-QZVPPall with added diffuse functions. Hf to Hg instead have cc-pwCVTZ-PP and cc-pwCVQZ-PP, with core potentials. The valence is correlated, with any shells just under it, and the rest is frozen. It isn't extrapolated to a complete basis.", "thermal_terms": "An ideal gas at 1 bar, of rigid rotors with PBE0-D3(BJ)'s unscaled harmonic vibrations. The entropy of modes under about 100 cm⁻¹ is damped by Grimme's formula. Only one conformer counts, so entropies and free energies of floppy molecules are rough. All the methods share these terms, and the spin–orbit shift.", "charges_and_bond_orders": "Intrinsic charges and spin populations come from the DFT code's own form of intrinsic atomic orbitals, and bond orders are Wiberg–Mayer indices in similar orbitals.", "spin_orbit_coupling": "Its shift is that of self-consistent two-component PBE0, in a triple-zeta basis with spin–orbit core potentials on heavy atoms. A light degenerate radical has its first-order lowering instead, and a free F, Cl or Br atom has its hydride's shift plus that lowering (an atom's from the DFT code's built-in PBE atom)."}, "check_against_measurements": "This reaction counts as unchecked, as the check had too few cases like it. On 30 measured exchange enthalpies (nearly all the mean, per ligand, of replacing all of a centre's halides, methyls or hydrides with HF or water), ωB97M-V is off by a mean of 5 kJ/mol (11%), and passes the marks that were set beforehand.", "check_of_the_search": "Of 139 random reactions that were searched again, with 2.5 times the effort and other random starts, 0 of 263 species and 2 of 32 saddles came out over 4 kJ/mol lower. The largest fall in a barrier was 41 kJ/mol (13%). The reaction enthalpies moved by a mean of 0.1 kJ/mol (0.04%). That leaves out 1 whose repeat hadn't ended.", "products_less_reactants": {"enthalpy_at_298_K_kJ_per_mol": {"ωB97M-V": -41.2, "PBE0-D3(BJ)": -28.3, "r²SCAN-D4": -14.1, "ωB97M(2)": -24.3, "CCSD(T)": -35.7}, "agreement": "The 5 values agree on its sign. They span 27 kJ/mol, or 66% of ωB97M-V's.", "its_parts_kJ_per_mol": {"ωB97M-V electronic energy": -42.9, "spin–orbit shift": 0.0, "PBE0-D3(BJ) zero-point energy": 4.2, "heating to 298 K": -2.5}, "PBE0-D3(BJ)_entropy_at_298_K_J_per_mol_K": 32, "ωB97M-V_Gibbs_energy_at_1_bar_kJ_per_mol": {"298 K": -51, "500 K": -57, "700 K": -64}, "D3(BJ)_dispersion's_part_of_PBE0's_value_kJ_per_mol": 3.8}, "barrier": {"path": "One step, in the reactant's spin, in which one molecule of silane passes a hydrogen to the centre and takes the ligand, through a four-membered ring. No other mechanism was searched, and one may be faster.", "search": "It's the lowest found in 16 tries with the learned potential OrbMol-v2, refined in PBE0-D3(BJ). It was followed downhill to both sides in PBE0-D3(BJ) too.", "check_against_measurements": "This kind of step is unchecked, as the check had no such case. A check on 9 measured activation energies (of β-hydride elimination from alkyls of B, Al and Ga, and of the decay of SiH4, Si2H6 and GeH4) missed its marks, as only 5 gave a saddle in PBE0. With ωB97M-V added for such saddles, 9 of the same cases give one, and ωB97M-V is off by a mean of 10 kJ/mol (6.3%), and most on Si2H6, whose saddle lies under its products. Its changes between like molecules are 83% off, and too few are clear for a verdict.", "from_the_separate_reactants_to_the_saddle_without_tunnelling": {"enthalpy_at_298_K_kJ_per_mol": {"ωB97M-V": 77.0, "PBE0-D3(BJ)": 71.4, "r²SCAN-D4": 79.5, "ωB97M(2)": 74.1, "CCSD(T)": 72.6}, "agreement": "The 5 values agree on its sign. They span 8 kJ/mol, or 10% of ωB97M-V's.", "its_parts_kJ_per_mol": {"ωB97M-V electronic energy": 74.1, "spin–orbit shift": 0.1, "PBE0-D3(BJ) zero-point energy": 5.5, "heating to 298 K": -2.7}, "PBE0-D3(BJ)_entropy_at_298_K_J_per_mol_K": -136, "ωB97M-V_Gibbs_energy_at_1_bar_kJ_per_mol": {"298 K": 118, "500 K": 146, "700 K": 175}, "D3(BJ)_dispersion's_part_of_PBE0's_value_kJ_per_mol": -18.9}, "saddle_in_PBE0-D3(BJ)": {"imaginary_wavenumber_cm⁻¹": 185, "breaking": [{"bond": "Si–H", "length_Å": 1.645, "order": 0.47}, {"bond": "Mo–Cl", "length_Å": 2.6, "order": 0.34}], "forming": [{"bond": "Mo–H", "length_Å": 1.812, "order": 0.33}, {"bond": "Cl–Si", "length_Å": 2.457, "order": 0.35}], "moving_hydrogen's_intrinsic_charge_e": -0.19, "centre's_intrinsic_charge_e": 1.4, "atoms_Å": "Mo 0.000 0.000 0.000; O -0.254 -1.588 0.350; Cl -2.139 0.362 -0.712; Cl 1.087 0.026 -1.958; Cl 1.752 0.215 1.447; Cl 0.122 2.597 -0.042; Si -1.065 2.151 2.063; H -0.806 0.628 1.497; H -1.701 1.331 3.150; H -2.173 2.925 1.479; H 0.059 2.840 2.719"}}, "rates": {"method": "Transition-state theory for this one path, with no tunnelling or recrossing, for a free precursor molecule in 100 Pa of the co-reactant. It's capped where the step or its reverse would outrun the collisions of hard spheres 5 Å across. It's the forward rate alone, in the high-pressure limit, so a small molecule at a reactor's pressure can be far slower, and a surface far faster. The rates aren't checked against measurements, and an error of 10 kJ/mol changes one 8-fold at 300 °C. The methods share their entropies, whose error can be tenfold too, and isn't in the spread.", "200 °C": {"log10_of_the_rate_per_s": {"ωB97M-V": -5.7, "PBE0-D3(BJ)": -5.1, "r²SCAN-D4": -6.0, "ωB97M(2)": -5.4, "CCSD(T)": -5.3}, "spread_across_methods_in_powers_of_ten": 0.9, "in_ωB97M-V": {"set_by": "the saddle", "ΔH_kJ_per_mol": 78, "log10_of_the_prefactor_of_exp(−ΔH/RT)_per_s": 2.8}}, "300 °C": {"log10_of_the_rate_per_s": {"ωB97M-V": -4.2, "PBE0-D3(BJ)": -3.7, "r²SCAN-D4": -4.4, "ωB97M(2)": -3.9, "CCSD(T)": -3.8}, "spread_across_methods_in_powers_of_ten": 0.7, "in_ωB97M-V": {"set_by": "the saddle", "ΔH_kJ_per_mol": 78, "log10_of_the_prefactor_of_exp(−ΔH/RT)_per_s": 2.9}}, "400 °C": {"log10_of_the_rate_per_s": {"ωB97M-V": -3.1, "PBE0-D3(BJ)": -2.7, "r²SCAN-D4": -3.3, "ωB97M(2)": -2.9, "CCSD(T)": -2.8}, "spread_across_methods_in_powers_of_ten": 0.6, "in_ωB97M-V": {"set_by": "the saddle", "ΔH_kJ_per_mol": 79, "log10_of_the_prefactor_of_exp(−ΔH/RT)_per_s": 3.0}}}, "species": [{"species": "MoOCl4", "name": "tetrachlorooxomolybdenum", "formula": "Cl4MoO", "spin": "singlet", "starts_relaxed": {"by the learned potential": 16, "by DFT, until clearly higher": 3}, "in_PBE0-D3(BJ)": {"bonds_to_the_centre": [{"ligand": "O", "count": 1, "distances_Å": {"Mo–O": 1.633}, "bond_order": 2.02, "relaxed_force_constant_N_per_m": 952, "ligand's_intrinsic_charge_e": -0.33}, {"ligand": "Cl", "count": 4, "distances_Å": {"Mo–Cl": 2.278}, "bond_order": 0.87, "relaxed_force_constant_N_per_m": 212, "ligand's_intrinsic_charge_e": -0.28}], "angles_degrees": {"Cl–Mo–Cl": [86, 87, 151], "Cl–Mo–O": [104]}, "centre's_charge_e": {"intrinsic": 1.46, "Bader": 2.42}, "dipole_moment_D": 0.14, "highest_filled_level_eV": -8.86, "orbital_gap_eV": 3.27, "zero_point_energy_kJ_per_mol": 23.4, "entropy_at_298_K_J_per_mol_K": 379, "strongest_harmonic_infrared_bands_[cm⁻¹,km/mol]": [[153, 33], [263, 2], [404, 6], [414, 396], [1096, 101]], "atoms_Å": "Mo 0.000 0.000 0.000; O -0.665 -0.714 1.310; Cl -1.781 0.538 -1.315; Cl 0.373 -1.719 -1.449; Cl 2.239 -0.049 0.415; Cl 0.089 2.211 0.545"}}, {"species": "SiH4", "name": "silane", "formula": "H4Si", "smiles": "[SiH4]", "spin": "singlet"}, {"species": "Mo(O)HCl3", "name": "trichlorohydridooxomolybdenum", "formula": "HCl3MoO", "spin": "singlet", "starts_relaxed": {"by the learned potential": 16, "by DFT, until clearly higher": 3}, "in_PBE0-D3(BJ)": {"bonds_to_the_centre": [{"ligand": "O", "count": 1, "distances_Å": {"Mo–O": 1.641}, "bond_order": 1.98, "relaxed_force_constant_N_per_m": 928, "ligand's_intrinsic_charge_e": -0.38}, {"ligand": "H", "count": 1, "distances_Å": {"Mo–H": 1.664}, "bond_order": 0.75, "relaxed_force_constant_N_per_m": 234, "ligand's_intrinsic_charge_e": -0.1}, {"ligand": "Cl", "count": 3, "distances_Å": {"Mo–Cl": 2.265}, "bond_order": 0.9, "relaxed_force_constant_N_per_m": 231, "ligand's_intrinsic_charge_e": -0.27}], "angles_degrees": {"Cl–Mo–Cl": [96, 143], "Cl–Mo–H": [73, 134], "Cl–Mo–O": [103, 119], "H–Mo–O": [107]}, "centre's_charge_e": {"intrinsic": 1.34, "Bader": 2.25}, "dipole_moment_D": 0.39, "highest_filled_level_eV": -8.63, "orbital_gap_eV": 3.81, "zero_point_energy_kJ_per_mol": 40.5, "entropy_at_298_K_J_per_mol_K": 365, "strongest_harmonic_infrared_bands_[cm⁻¹,km/mol]": [[370, 39], [401, 41], [411, 181], [1090, 128], [2035, 23]], "atoms_Å": "Mo 0.000 0.000 0.000; O -0.768 -1.067 -0.983; H 1.627 -0.340 -0.079; Cl 0.903 1.467 -1.470; Cl -1.234 1.534 1.122; Cl 0.492 -1.264 1.814"}}, {"species": "SiH3Cl", "name": "chlorosilane", "formula": "H3ClSi", "spin": "singlet", "starts_relaxed": {"by the learned potential": 16, "by DFT, until clearly higher": 3}, "in_PBE0-D3(BJ)": {"bonds_to_the_centre": [{"ligand": "H", "count": 3, "distances_Å": {"Si–H": 1.48}, "bond_order": 0.94, "relaxed_force_constant_N_per_m": 290, "ligand's_intrinsic_charge_e": -0.12}, {"ligand": "Cl", "count": 1, "distances_Å": {"Si–Cl": 2.055}, "bond_order": 0.91, "relaxed_force_constant_N_per_m": 284, "ligand's_intrinsic_charge_e": -0.34}], "angles_degrees": {"Cl–Si–H": [108], "H–Si–H": [110]}, "centre's_charge_e": {"intrinsic": 0.7, "Bader": 2.76}, "dipole_moment_D": 1.29, "highest_filled_level_eV": -9.04, "orbital_gap_eV": 8.58, "zero_point_energy_kJ_per_mol": 68.4, "entropy_at_298_K_J_per_mol_K": 251, "strongest_harmonic_infrared_bands_[cm⁻¹,km/mol]": [[548, 68], [654, 44], [940, 341], [2242, 52], [2255, 182]], "atoms_Å": "Si 0.000 0.000 0.000; H 1.077 -0.801 -0.624; H 0.398 1.422 0.091; H -0.330 -0.532 1.341; Cl -1.676 -0.131 -1.182"}}], "run_times": ["search over shapes, conformers and spins, with the learned potential OrbMol-v2, 4 runs (5 to 6 atoms): 10 to 22 s each on 4 vCPUs (AMD EPYC).", "PBE0-D3(BJ) relaxations and vibrations, in the DFT code, 4 runs (5 to 6 atoms): 10 to 486 s each on 4 vCPUs (AMD EPYC).", "single points in four functionals, with PBE0's charges and bond orders, in the DFT code, 4 runs (5 to 6 atoms): 12 to 111 s each on 4 vCPUs (AMD EPYC).", "PBE0 single points without and with spin–orbit coupling, in the DFT code, 5 runs (5 to 11 atoms): 2 to 15 s each on 4 vCPUs (AMD EPYC).", "CCSD(T) in a triple-zeta basis, and MP2 in a quadruple-zeta one, in the DFT code, 2 runs (6 to 11 atoms): 35 to 164 s each on 16 vCPUs (AMD EPYC).", "CCSD(T) in a triple-zeta basis, and MP2 in a quadruple-zeta one, in the DFT code, 2 runs (5 atoms): 5 to 6 s each on 4 vCPUs (AMD EPYC).", "CCSD(T) in a triple-zeta basis, and MP2 in a quadruple-zeta one, in the DFT code (6 atoms): 36 s on 8 vCPUs (AMD EPYC).", "search for the saddle point, with the learned potential OrbMol-v2 (11 atoms): 124 s on 4 vCPUs (AMD EPYC).", "PBE0-D3(BJ) saddle search and vibrations, in the DFT code (11 atoms): 403 s on 8 vCPUs (AMD EPYC).", "single points in four functionals, with PBE0's charges and bond orders, in the DFT code (11 atoms): 88 s on 8 vCPUs (AMD EPYC)."]}